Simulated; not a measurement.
{"formula": "BaIrSn", "space_group": "C2/m", "property": "optical response and colour of a metal", "method": {"name": "r²SCAN", "program": "dft", "known_error": "In our tests on 21 metals, its reflectance near 633 nm missed the measured one by 4 percentage points in the median, but by 19 to 28 in copper, TiN and AuAl₂, and in an earlier test by 38 in VN."}, "notes": ["The spectrum is that of independent particles, without local fields or spin–orbit coupling. The free electrons' damping isn't calculated, but taken as 0.1 eV. The transitions between bands are smeared by 0.1 eV, and their lifetimes, which would smooth peaks and dips, are left out.", "A reflectance is a flat surface's at normal incidence, and the colour is that of its mirror reflection in daylight. They and ε are means over polarisations. The film is free-standing and has that mean ε, and the sunlight is AM1.5G. The sphere is far smaller than the wavelength, and a value for a range is a mean over photon energy.", "The lowest plasmon is taken as the first energy at which ε₁ rises through zero with an ε₂ under 2, or under 5 if that zero is sharp. The strongest peak of energy loss can lie far higher. Over 8 eV ε₁ often grazes zero, so the plasmon can be many eV wide, and another zero could have counted. Its energy hasn't been tested against measurement."], "values": {"unscreened_plasma_energy_of_free_electrons_eV": 2.44, "least_unscreened_plasma_energy_over_polarisations_eV": 1.14, "polarisation_of_plasmon_and_onset": "in the direction in which the crystal conducts best", "lowest_plasmon_eV": 11.04, "interband_onset_eV": null, "reflectance_percent": {"450 nm": 42, "550 nm": 45, "633 nm": 46, "650 nm": 46}, "permittivity_at_633_nm": {"ε1": 3.8, "ε2": 13}, "interband_ε2": {"0.5 eV": 34, "0.75 eV": 26, "1 eV": 22, "1.25 eV": 17, "1.5 eV": 17, "2 eV": 13, "3 eV": 9.9, "5 eV": 6.0}, "colour_CIELAB": {"L*": 73, "a*": 0, "b*": 3, "C*": 3}, "sunlight_absorbed_by_an_opaque_piece_percent": 52, "daylight_through_a_10_nm_film_percent": 34, "width_of_hyperbolic_range_eV": 0.0, "absorption_of_a_small_sphere_in_water_um2_per_um3": {"400 to 700 nm": 18, "700 to 1350 nm": 5.9}, "mean_interband_ε2_from_800_to_2500_nm": 23}, "structure": {"cell": {"a": 12.677, "b": 4.599, "c": 6.009, "beta": 99.96}, "sites": [["Ba", "4i", 0.12, 0, 0.3349], ["Ir", "4i", 0.207, 0, 0.9008], ["Sn", "4i", 0.4011, 0, 0.1626]], "relaxed_in": "r²SCAN", "starting_structure": "a calculated one from the Alexandria database"}, "ground_state": {"method": "r²SCAN", "program": "dft", "energy_above_hull_meV_per_atom": 21, "magnetic_order": "none"}, "notes_on_the_results": {"notes": ["The free electrons' plasma energy is 2.44 eV (3.6 along b, 1.8 nearly perpendicular to the bc plane and 1.1 at 9° from c). The plasmon is given for light polarised in the direction in which the crystal conducts best. That polarisation's ε₁ first rises through zero at 3.92 eV, but with an ε₂ of 5.9 that is too damped to count as a plasmon. The lowest zero that is sharp, or has little loss, is the plasmon at 11.04 eV.", "For light polarised in the direction in which the crystal conducts best, the ε₂ of the transitions between bands is already over 1 at 0.3 eV, the lowest energy that is looked at, so no onset is given. A clear window, in which it stays under 1 just above the plasmon, is looked for only where the plasmon lies under 5 eV.", "At 633 nm, by axis, ε is −3.6 + 13i along b, 5.0 + 14i nearly perpendicular to the bc plane and 10 + 13i at 9° from c. Depending on the polarisation, the reflectance runs from 41 to 53%, a contrast of 12 points.", "The absorption of a small sphere of it in water has no strong, clear peak between 0.5 and 5 eV, but rises to 69 μm² per μm³ by 5 eV. The sphere's plasmon needs ε₁ near −3.5 and a small ε₂.", "From 0.3 eV, the lowest energy that is looked at, to 5.86 eV, ε₁ is negative for one polarisation and positive for another, and that is the widest of several such stretches. But to count as hyperbolic it has to be larger in size than ε₂ in both, and no such range is 0.05 eV wide. Within that stretch it comes nearest at 0.38 eV, where ε is −46 + 60i along b and 19 + 25i nearly perpendicular to the ab plane."]}, "run_times": {"this_property": ["r²SCAN single point with independent-particle optics (6 atoms, 360 k-points, 180-point k-mesh for the optics, 110 bands, k·p interpolation between the k-points): 94 s on 4 vCPUs (AMD EPYC)."]}}